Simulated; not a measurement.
{"formula": "RbBr", "space_group": "Fm-3m", "property": "the elastic constants, and the bulk, shear and Young's moduli", "method": {"name": "small strains, starting from the crystal as relaxed in AM05", "program": "VASP 6.6.1", "run_in": "AM05", "as_run": ["VASP strained the relaxed crystal, in AM05."], "in_general": "The cell is strained slightly along each independent direction, its atoms are relaxed, and the elastic constants are read from the stresses, in the ground state's own method and magnetic order. The moduli are Hill's means for a dense polycrystal at 0 K. They say how a perfect crystal gives at first, and nothing of when it yields or breaks. Our DFT code, VASP or ABINIT gives the forces and stresses, and our own scripts fit the constants to them. Outside our DFT code they also relax the atoms, and they correct VASP's stress for its cutoff."}, "notes": ["VASP strained the relaxed crystal, in AM05."], "values": {"bulk_modulus_in_GPa": 11, "shear_modulus_in_GPa": 6, "Young's_modulus_in_GPa": 16}, "structure": {"cell": {"a": 6.976}, "sites": [["Rb", "4a", 0, 0, 0], ["Br", "4b", 0.5, 0.5, 0.5]], "relaxed_in": "AM05", "starting_structure": "a measured one from the Crystallography Open Database"}, "notes_on_the_results": {"notes": ["Elastic constants in GPa (atoms relaxed under strains of about 1%): C₁₁ = 25.7, C₁₂ = 4.1, C₄₄ = 4.3.", "A polycrystal, by Hill's mean: bulk modulus 11.3 GPa, shear modulus 6.3 GPa, Young's modulus 15.9 GPa, Poisson's ratio 0.27."]}, "run_times": {"this_calculation": ["The learned potential PET-OMat, finite-difference Hessian to precondition DFT's relaxation, 2 runs (2 atoms): 1 s each on 4 vCPUs (AMD EPYC).", "VASP, AM05 relaxation in a fixed cell for the elastic constants, 2 runs (2 atoms, 6×6×6 k-mesh, 1 step): 14 to 16 s each on 16 vCPUs (AMD EPYC).", "Together these used 8.1 vCPU-minutes."]}}